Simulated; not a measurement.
{"formula": "Rb2Os3O5Cl7", "space_group": "C2/c", "property": "band gap", "method": {"name": "HSE06, without phonons or spin–orbit coupling", "program": "dft", "known_error": "In our tests HSE06 left no gap in two magnets that are measured to have one of about 1 eV or more."}, "notes": ["The calculation keeps the crystal's symmetry, so it could miss a gap that needs orbitals or charges to order, or atoms to pair.", "Spin–orbit coupling, which is left out, can open a gap in a partly filled 4d or 5d shell.", "An atomic sphere holds only a third to three quarters of a 4d or 5d ion's spin.", "The remaining notes are on the crystal's structure and ground state.", "Without a U, r²SCAN can turn an insulating oxide or halide with moments into a metal.", "r²SCAN can give a metal moments that are too large, or that the real one lacks, and can choose the wrong order."], "structure": {"cell": {"a": 16.961, "b": 8.518, "c": 10.511, "beta": 108.23}, "sites": [["Rb", "8f", 0.2153, 0.0438, 0.359], ["Os", "4e", 0, 0.443, 0.25], ["Os", "8f", 0.0014, 0.2108, 0.9578], ["O", "4a", 0, 0, 0], ["O", "8f", 0.0004, 0.2933, 0.1204], ["O", "8f", 0.0004, 0.4025, 0.8765], ["Cl", "4e", 0, 0.9171, 0.25], ["Cl", "8f", 0.1459, 0.2019, 0.6175], ["Cl", "8f", 0.1485, 0.2116, 0.0314], ["Cl", "8f", 0.1482, 0.4393, 0.3237]], "relaxed_in": "r²SCAN", "starting_structure": "a guess, made by putting other elements into another crystal's structure, and relaxing or resizing it with learned potentials"}, "values": {"band_gap_eV": 0.0, "sizes_of_the_largest_moments_within_atomic_spheres_μB": {"O": 0.34, "Os": 0.3}}, "ground_state": {"method": "r²SCAN", "program": "dft", "energy_above_hull_meV_per_atom": 0, "band_gap_eV": 0.0, "band_gap_with_spin_orbit_eV": 0.0, "magnetic_order": "antiferromagnetic"}, "notes_on_the_results": {"notes": ["The bands touch, cross or nearly do, so any gap is under 0.05 eV.", "The band edges aren't followed once the gap has closed, so how far the bands overlap or have crossed is unknown.", "The remaining notes are on the crystal's structure and ground state.", "Spin–orbit coupling takes the ground state's density of states at the Fermi level from 0.10 to 0.00 per eV per atom."]}, "run_times": {"this_property": ["HSE06 single point with band energies, 2 runs (34 atoms, 15 k-points, spin-polarised): 2.7 min (bands at 10 k-points) and 4.8 min (bands at 12 k-points) on 32 vCPUs (Intel Xeon).", "PBEsol+U single point, 3 runs (34 atoms, 6 k-points, spin-polarised): 41 to 48 s each on 4 vCPUs (Intel Xeon), summing to 2.2 min.", "PBEsol+U search for the lowest filling of the orbitals (34 atoms, 6 k-points, spin-polarised, light settings): 11 min on 16 vCPUs (Intel Xeon).", "PBEsol+U single point (34 atoms, 6 k-points, spin-polarised): 14 min on 4 vCPUs (Intel Xeon).", "Together these used 8.1 vCPU-hours."]}}